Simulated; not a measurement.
{"formula": "C28H22Cl4N2Pt", "space_group": "P-1", "property": "spin–orbit splittings at the band edges", "method": {"name": "r²SCAN with spin–orbit coupling", "program": "dft", "known_error": "In our tests on 11 semiconductors with no atom heavier than tellurium, r²SCAN's split-off energies were typically 5% under the measured ones (in Carrier and Wei, arXiv:cond-mat/0403409), while its gaps are usually too narrow, and its spin splittings have had only one test against measurement (Sakano et al., arXiv:1205.3005)."}, "notes": ["The bands, and so the gap, were made self-consistent with spin–orbit coupling, with no atom moved.", "The crystal has an inversion, which with time reversal keeps every level twofold, so no band's spins are split."], "caution": "The crystal's structure or ground state is in some doubt; see the notes after the results.", "structure": {"cell": {"a": 5.779, "b": 10.859, "c": 10.995, "alpha": 90.12, "beta": 99.06, "gamma": 99.72}, "sites": [["N", "2i", 0.2791, 0.0958, 0.1012], ["H", "2i", 0.0255, 0.5601, 0.7212], ["H", "2i", 0.0377, 0.3382, 0.767], ["H", "2i", 0.0851, 0.8768, 0.606], ["H", "2i", 0.099, 0.9237, 0.3867], ["H", "2i", 0.2121, 0.7785, 0.7835], ["H", "2i", 0.2202, 0.5664, 0.0861], ["H", "2i", 0.2321, 0.3454, 0.1278], ["H", "2i", 0.2817, 0.2477, 0.5981], ["H", "2i", 0.2983, 0.2972, 0.3801], ["H", "2i", 0.4136, 0.2745, 0.8633], ["H", "2i", 0.4141, 0.8615, 0.2843], ["Pt", "1a", 0, 0, 0], ["C", "2i", 0.1909, 0.5323, 0.7634], ["C", "2i", 0.1979, 0.4076, 0.7886], ["C", "2i", 0.2234, 0.8494, 0.561], ["C", "2i", 0.232, 0.8763, 0.4381], ["C", "2i", 0.3794, 0.7569, 0.7613], ["C", "2i", 0.396, 0.6218, 0.7926], ["C", "2i", 0.3926, 0.7871, 0.6266], ["C", "2i", 0.4099, 0.3717, 0.8426], ["C", "2i", 0.3854, 0.5394, 0.1293], ["C", "2i", 0.4098, 0.8416, 0.3806], ["C", "2i", 0.392, 0.4143, 0.1538], ["C", "2i", 0.4198, 0.2198, 0.5535], ["C", "2i", 0.4354, 0.1588, 0.1604], ["C", "2i", 0.4283, 0.2471, 0.4307], ["Cl", "2i", 0.1778, 0.035, 0.8241], ["Cl", "2i", 0.156, 0.8155, 0.0308]], "relaxed_in": "r²SCAN+rVV10", "starting_structure": "a measured one from the Crystallography Open Database"}, "values": {"r²SCAN_gap_without_the_coupling_eV": 1.83, "r²SCAN_gap_with_the_coupling_eV": 1.87, "valence_top_at": "Γ", "conduction_bottom_at": "Γ", "valence_spin_splitting_meV": 0, "valence_spin_splitting_coefficient_α_eV_Å": 0, "conduction_spin_splitting_meV": 0, "conduction_spin_splitting_coefficient_α_eV_Å": 0}, "ground_state": {"method": "r²SCAN+rVV10", "program": "dft", "energy_above_hull_meV_per_atom": 234, "magnetic_order": "none"}, "notes_on_the_results": {"notes": ["Without the coupling, neither edge is a threefold level that lies clear of the other bands, so no split-off energy is given.", "The remaining notes are on the crystal's structure and ground state.", "In our tests on crystals of molecules, so narrow a gap in r²SCAN+rVV10 was typically 25 to 40% narrower than HSE06's."]}, "run_times": {"this_property": ["r²SCAN single point, 2 runs (57 atoms): 9 s (16 k-points) and 16 s (72 k-points) on 16 vCPUs.", "r²SCAN single point with band energies, 2 runs (57 atoms, 16 k-points): 9 s (bands at 30 k-points) and 16 s (bands at 79 k-points) on 16 vCPUs (AMD EPYC).", "r²SCAN+SOC single point with band energies (57 atoms, 16 k-points, with a search for the band edges over many further k-points): 21 s on 16 vCPUs (AMD EPYC).", "Together these used 19 vCPU-minutes."]}}